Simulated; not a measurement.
{"formula": "Cs4BaCa3F12", "space_group": "Im-3m", "property": "spin–orbit splittings at the band edges", "method": {"name": "r²SCAN with spin–orbit coupling", "program": "dft", "known_error": "In our tests on 11 semiconductors with no atom heavier than tellurium, r²SCAN's split-off energies were typically 5% under the measured ones (in Carrier and Wei, arXiv:cond-mat/0403409), while its gaps are usually too narrow, and its spin splittings have had only one test against measurement (Sakano et al., arXiv:1205.3005)."}, "notes": ["The bands, and so the gap, were made self-consistent with spin–orbit coupling, with no atom moved.", "The crystal has an inversion, which with time reversal keeps every level twofold, so no band's spins are split.", "Coordinates of k are in the reciprocal axes of the conventional cell.", "The remaining notes are on the crystal's structure and ground state.", "The gap of a halide in r²SCAN is typically 25 to 35% too narrow, by our tests."], "values": {"r²SCAN_gap_without_the_coupling_eV": 7.41, "r²SCAN_gap_with_the_coupling_eV": 7.38, "valence_top_at": "near k = (0.49, 0.01, 0)", "conduction_bottom_at": "Γ", "valence_spin_splitting_meV": 0, "valence_spin_splitting_coefficient_α_eV_Å": 0, "conduction_spin_splitting_meV": 0, "conduction_spin_splitting_coefficient_α_eV_Å": 0}, "structure": {"cell": {"a": 9.308}, "sites": [["Cs", "8c", 0.25, 0.25, 0.25], ["Ba", "2a", 0, 0, 0], ["Ca", "6b", 0, 0.5, 0.5], ["F", "12d", 0.25, 0, 0.5], ["F", "12e", 0.2668, 0, 0]], "relaxed_in": "r²SCAN", "starting_structure": "a calculated one from the Alexandria database"}, "ground_state": {"method": "r²SCAN", "program": "dft", "energy_above_hull_meV_per_atom": 38, "magnetic_order": "none"}, "notes_on_the_results": {"notes": ["Without the coupling, neither edge is a threefold level that lies clear of the other bands, so no split-off energy is given."]}, "run_times": {"this_property": ["r²SCAN+SOC single point with band energies (20 atoms, 3×3×3 k-mesh, with a search for the band edges over many further k-points): 22 s on 16 vCPUs (Intel Xeon)."]}}